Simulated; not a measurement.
{"formula": "Rb2KEuCl6", "space_group": "R-3m", "property": "relaxed structure and formation energy", "method": {"name": "r²SCAN+rVV10", "program": "dft"}, "notes": ["A learned potential took the relaxation's first steps, and DFT finished it. No distortion of lower symmetry was looked for, except any that an order of spins or orbitals brings, so the crystal may be unstable against one.", "The hull is built from a list of measured and predicted phases of these elements, in the same method. Most of those were relaxed by a learned potential and then loosely by DFT, which in a few left the potential's cell as it was.", "r²SCAN puts Eu's filled 4f levels too high, which narrows the gap of a compound of divalent Eu or closes it, and its volume can be 5% too small. It also binds trivalent Eu too weakly, by about 0.6 eV for each Eu atom beyond its usual error, in our test against measurement.", "Beside the open 4f shell of trivalent Ce, Eu or Yb, the gap in r²SCAN+rVV10 usually opens at the 4f levels, and was 4 to 8 times too narrow in our tests on five oxides.", "r²SCAN+rVV10 can choose the wrong magnetic order, or give one to a crystal that really has none."], "caution": "Some of these results are doubtful; see the notes after them.", "structure": {"cell": {"a": 7.603, "c": 21.288}, "sites": [["Rb", "6c", 0, 0, 0.2188], ["K", "3a", 0, 0, 0], ["Eu", "3b", 0, 0, 0.5], ["Cl", "18h", 0.1649, 0.8351, 0.097]], "relaxed_in": "r²SCAN+rVV10", "before_relaxation": {"source": "a calculated one from the Materials Project", "space_group": "Fm-3m", "cell": {"a": 11.414}, "sites": [["Rb", "8c", 0.25, 0.25, 0.25], ["K", "4a", 0, 0, 0], ["Eu", "4b", 0.5, 0.5, 0.5], ["Cl", "24e", 0.2628, 0, 0]]}}, "values": {"formation_energy_eV_per_atom": -2.304, "energy_above_hull_meV_per_atom": 74, "cohesive_energy_eV_per_atom": 3.59, "band_gap_eV": 0.47, "gap_is_direct": false, "least_direct_gap_eV": 0.52, "density_g_per_cm3": 2.69, "volume_Å3_per_atom": 35.53, "magnetic_order": "ferromagnetic", "kind_of_order_is_decided_in_this_method": false, "net_moment_μB_per_formula_unit": 6.0, "dimensions_of_bonding": 3, "is_polar": false, "nearest_neighbours_Å": {"Eu–Cl": 2.67, "K–Cl": 3.0, "Rb–Cl": 3.38}, "neighbours": {"Rb": "9 Cl (3 at 3.38 and 6 at 3.82 Å)", "K": "6 Cl at 3.00 Å [KCl₆ octahedron, angles 78 to 102°]", "Eu": "6 Cl at 2.67 Å [EuCl₆ octahedron]", "Cl": "1 Eu at 2.67 Å, 1 K at 3.00 Å and 3 Rb (1 at 3.38 and 2 at 3.82 Å)"}, "lowest_mixture_of_other_formulas": [{"formula": "Rb2EuCl5", "space_group": "Pnma", "share_of_atoms": 0.8, "formation_energy_eV_per_atom": -2.4, "structure_is_from": "the Materials Project"}, {"formula": "KCl", "space_group": "Fm-3m", "share_of_atoms": 0.2, "formation_energy_eV_per_atom": -2.288, "structure_is_from": "the Materials Project"}], "energy_above_that_mixture_meV_per_atom": 74}, "notes_on_the_results": {"notes": ["Another state ties with parallel spins, which are shown by convention.", "The crystal's relaxation moved far from the starting structure.", "The crystal's relaxation began in space group Fm-3m with 10 atoms in the primitive cell, and didn't keep that symmetry.", "The formation energy is relative to bcc Rb, bcc K, distorted bcc Eu (antiferromagnetic in r²SCAN+rVV10) and Cl₂ molecules.", "Another structure of this formula, one from the Materials Project in space group Fm-3m, lies 12 meV per atom above the crystal.", "Its Eu has a moment of about 6 μB, which marks it as trivalent, or nearly so. The real trivalent ion has no moment in its ground state, since its orbital moment, which is left out here, cancels its spin. r²SCAN+rVV10 also puts its one empty majority-spin 4f level at or just above the Fermi level, which closes any real gap or makes it far too narrow.", "The magnetic order is undecided, since the lowest states are too close to rank with confidence. The spins lie 7.6 Å or more apart and hardly couple, so they would be paramagnetic at all but the lowest temperatures.", "The starting structure's symmetry leaves electrons in a partly filled degenerate level, so strains that split it were tried too, and led to this state.", "Spin–orbit coupling, which the search of orders leaves out, splits an f shell's levels by itself, so the real crystal may gain nothing by distorting.", "The band gap is indirect, from Γ to the zone-boundary point k = (0, 0, 1.5). Both edges of the gap belong to the majority spin. The least direct gap within one spin lies at the zone-boundary point k = (0, 0, 1.5). Here k is in the reciprocal axes of the conventional cell."], "on_the_method": {"known_error": "On compounds with a large volume per atom in our tests, it missed measured formation enthalpies by 0.06 eV per atom and volumes by 1.7% on average. Its competing phases and elements may have used any of our builds. Put on one zero, their energies agreed within 0.13 meV per atom in nine of ten, but about one magnetic run in fifty ended in another state."}}, "run_times": {"relaxation_and_ground_state": ["The learned potential PET-OMat, first guess at the structure, which DFT may not use (10 atoms): 9 s on 4 vCPUs (AMD EPYC).", "r²SCAN+rVV10 single point, 5 runs (10 atoms, spin-polarised): from 29 s (4×4×4 k-mesh, light settings) to 56 s (3×3×3 k-mesh) on 4 vCPUs (Intel Xeon), summing to 3.3 min.", "r²SCAN+rVV10 single point, 2 runs (20 atoms, 32 k-points, spin-polarised, light settings): 23 to 33 s each on 16 vCPUs (Intel Xeon).", "r²SCAN+rVV10 relaxation, 4 runs (spin-polarised): from 49 s (10 atoms, 7×7×7 k-mesh, 2 steps) to 3.6 min (20 atoms, 36 k-points, 6 steps) on 16 vCPUs (Intel Xeon), summing to 7.2 min.", "r²SCAN+rVV10 single point, 3 runs (10 atoms, spin-polarised, light settings): from 12 s (50 k-points) to 16 s (4×4×4 k-mesh) on 4 vCPUs (Intel Xeon), summing to 42 s.", "r²SCAN+rVV10 single point, 5 runs (spin-polarised): from 8 s (20 atoms, 25 k-points, light settings) to 32 s (20 atoms, 60 k-points) on 16 vCPUs, summing to 90 s.", "r²SCAN+rVV10 relaxation, 2 runs (10 atoms, 4×4×4 k-mesh, spin-polarised): 9 s (2 steps) and 41 s (9 steps) on 16 vCPUs (Intel Xeon).", "r²SCAN+rVV10 single point with band energies, 2 runs (10 atoms, 5×5×5 k-mesh, spin-polarised): 15 s (bands at 14 k-points) and 16 s (bands at 61 k-points) on 16 vCPUs (Intel Xeon).", "Together these used 3.2 vCPU-hours."]}}